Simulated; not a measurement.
{"series": "Ru(tmm)(CO)3* → Ru(tmm)(CO)2* + CO* (tmm is trimethylenemethane, C4H6) on Ru(10-15)", "what_changes": "the layer that covers the face", "about": "These values are gathered from the members' own records, and the series may have further members that aren't given here. A pair of members is compared in the methods that have both. The methods disagree on it if two put it in opposite orders, each by more than any stated margin, and it's otherwise too close to tell if one is within that margin. Signs are counted likewise. A percentage is null where the mean size is within the margin. Agreement between methods doesn't show that they're right.", "quantities": [{"quantity": "the top above the free molecule, in eV", "methods_and_checks": ["Plane-wave PAW DFT. rev-vdW-DF2 made the structures and vibrations, from starts that learned potentials proposed, and r²SCAN+rVV10, optB88-vdW and RPBE are single points on those structures. optB88-vdW is close kin to rev-vdW-DF2, so their agreement shows little. RPBE has no dispersion, so it binds large fragments too weakly, to the slab and to each other. A star marks what is adsorbed. Energies are electronic, with no zero-point energy unless they say so. PET-MAD ran with D3 dispersion. A covered cell keeps its whole layer, and no barrier to getting through that is counted. Against 15 barriers of small molecules on Ru, Rh, Ir and NiAl, derived from measurements (three are those of functionals that match molecular beams, one of them RPBE), the mean absolute error was 0.41 eV (46% of the mean size) in rev-vdW-DF2, 0.50 (55%) in r²SCAN+rVV10, 0.35 (39%) in optB88-vdW and 0.16 (18%) in RPBE. On average rev-vdW-DF2 put the 7 from the gas 0.56 eV (77%) too low, the 5 splittings on the surface 0.29 eV (31%) too low and the 3 recombinations 0.28 eV (22%) too high. In rev-vdW-DF2, 29 differences between them of over 0.2 eV (0.87 on average) were 58% off, and 86% had the right sign. So rev-vdW-DF2 missed our pass mark (0.2 eV and 25%, with differences under 50% off and 85% right in sign). RPBE met it. Trends between faces are barely tested. No measured case had a halogen, a precursor or a large ligand, or was on Mo or a silicide. That check is of clean faces. Among spectators only two values were checked, water's binding among O on Ru and CO's barrier to burning among O on Rh (with 0.44 of a layer, against the measured 0.5), and the mean absolute error was 0.18 eV (20% of the mean size) in rev-vdW-DF2, 0.33 (37%) in r²SCAN+rVV10, 0.18 (21%) in optB88-vdW and 0.27 (30%) in RPBE. These are too few for a pass."], "members": [{"member": "none", "note": "The saddle's mode hardly changes the reacting Ru–O distance, so it's mainly another motion, such as a turn, a slide or an approach to the slab.", "rev-vdW-DF2": -4.63, "r²SCAN+rVV10": -5.29, "optB88-vdW": -4.43, "RPBE": -1.97}, {"member": "tmm*, 4 in the cell, or 2.4 a nm² (tmm is trimethylenemethane, C4H6)", "note": "Its own record lists doubts.", "rev-vdW-DF2": -3.23, "r²SCAN+rVV10": -3.88, "optB88-vdW": -2.94, "RPBE": 0.98}, {"member": "CO*, 15 in the cell, or 8.9 a nm²", "note": "Its own record lists doubts.", "r²SCAN+rVV10": -3.53, "optB88-vdW": -2.39, "RPBE": 1.78}, {"member": "NH*, 15 in the cell, or 8.9 a nm²", "note": "Its own record lists doubts.", "rev-vdW-DF2": -1.84, "r²SCAN+rVV10": -2.22, "optB88-vdW": -1.65, "RPBE": 1.53}, {"member": "O*, 15 in the cell, or 8.9 a nm²", "note": "Its own record lists doubts. ", "r²SCAN+rVV10": -2.86, "optB88-vdW": -2.29, "RPBE": 0.41}, {"member": "H*, 20 in the cell, or 11.8 a nm²", "note": "Its own record lists doubts.", "rev-vdW-DF2": -3.45, "r²SCAN+rVV10": -4.11, "optB88-vdW": -3.1, "RPBE": -0.39}]}]}